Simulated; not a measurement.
{"formula": "In3AlP4", "space_group": "P-43m", "property": "point defect", "of": {"defect": "Sn on In's site"}, "method": {"name": "r²SCAN supercell at one k-point, searched from several starting structures in PBEsol, corrected for its size, and set against HSE06's band edges", "program": "VASP 6.6.1, with our DFT code for the band edges and the permittivity, and pydefect 0.10.1 for the correction", "known_error": "Twenty donors' levels were 0.15 eV from measured ones on average, but the seven deeper than 0.1 eV were 0.4 off and the worst 1.4; formation energies were 0.5 eV off for Schottky and Frenkel pairs, nearly all in halides, and a like calculation of neutral oxygen vacancies was 0.8 eV off."}, "notes": ["Charges from +1 to −1 were calculated, in a supercell of 48 atoms whose images lie 10.0 Å apart. There, at one mean-value k-point, away from Γ, VASP relaxed eight defect structures with PBEsol, and then, with r²SCAN, the best at each charge that the defect held. A relaxation stops, often at its first step in the second functional, once it is predicted to gain under 4 meV more in the first or 8 meV in the second, and that gain is counted. One that runs out of steps may have up to 50 meV left. The size correction (after Kumagai and Oba) uses a static permittivity of 11.7.", "Only the nearest neighbours are listed, so longer bonds may be left out.", "The remaining notes are on the crystal's structure and ground state.", "The gap in r²SCAN is typically 20 to 30% too narrow, by our tests."], "caution": "Some of these results are doubtful; see the notes after them.", "structure": {"cell": {"a": 5.793}, "sites": [["In", "3c", 0, 0.5, 0.5], ["Al", "1a", 0, 0, 0], ["P", "4e", 0.2386, 0.2386, 0.2386]], "relaxed_in": "r²SCAN", "starting_structure": "a calculated one from the Alexandria database"}, "values": {"host_band_gap_eV": 2.0, "stable_charges": [1, 0], "transition_levels": [{"charges": "+1/0", "above_valence_band_eV": 1.99, "below_conduction_band_eV": 0.02, "kind": "shallow donor"}], "formation_energy_with_fermi_level_at_valence_band_top_eV": {"+1": -0.97, "0": 1.02}, "formation_energy_with_fermi_level_in_mid_gap_eV": 0.04, "growth_for_these_energies": {"favours_the_defect": "most", "chemical_potentials_from_elements_at_0_K_eV": {"Sn": 0.0, "In": -0.65}, "in_equilibrium_with": ["the phases into which the crystal would decompose, in its place", "solid AlP from the Materials Project", "solid SnP from our own calculations"]}}, "ground_state": {"method": "r²SCAN", "program": "our DFT code", "energy_above_hull_meV_per_atom": 9, "magnetic_order": "none"}, "notes_on_the_results": {"notes": ["Aligned by the mean electrostatic potential, HSE06's valence-band top lies 0.25 eV below r²SCAN's, and its conduction-band bottom 0.06 eV above r²SCAN's, whose gap is 1.69 eV with the supercell's settings. Unless it is said below, a deep level stays put while those edges move, so its depth changes by that edge's shift.", "The level (+1/0) is shallow: no deeper state of its electron was found by a search that began in PBEsol, and a hydrogen-like model with a calculated band mass of 0.16 free-electron masses binds it by roughly 0.016 eV.", "At a charge of +1, it has 4 P at 2.52 Å, where In had 4 P at 2.55 Å.", "These energies put the crystal 9 meV per atom above its competing phases of other formulas, which is within the functional's error, so it is taken as level with them, which narrows the chemical potentials' range or fixes them.", "With the Fermi level at the valence-band top, the formation energy is 3.31 eV at a charge of −1. By these runs that charge is never stable, and in a larger cell the defect may not keep it.", "With the Fermi level less than 0.97 eV above the valence-band top its energy is below zero, so it would form until it had pushed the Fermi level back."]}, "run_times": {"this_property": ["Our DFT code, r²SCAN single point (8 atoms, 54 k-points): 5 s on 4 vCPUs (AMD EPYC).", "Our DFT code, HSE06 single point with band energies (8 atoms, 54 k-points, bands at 1 k-point): 16 s on 16 vCPUs (AMD EPYC).", "Our DFT code, r²SCAN single point with band energies (8 atoms, 5×5×5 k-mesh, bands at 4 k-points): 6 s on 4 vCPUs (AMD EPYC).", "Our DFT code, r²SCAN DFPT Γ-point phonons, permittivity and Born charges with their ground state (8 atoms, 5×5×5 k-mesh, further k-points of its own for the field's response): 20 s on 16 vCPUs (AMD EPYC).", "pydefect, finite-size charge corrections, 7 runs: 2 s each on 4 vCPUs (AMD EPYC), summing to 14 s.", "Its runs, timed or not, include those on the perfect crystal, and any on an element, but not those behind its hull of competing phases."]}}